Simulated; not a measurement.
{"formula": "ZnGaAsS", "space_group": "R3m", "property": "lattice thermal conductivity", "of": {"temperature_K": 300}, "method": {"name": "the phonons' Boltzmann equation with three-phonon, four-phonon and isotope scattering, and wave-like tunnelling between branches, on forces from r²SCAN", "program": "The DFT code, phono3py 4.13 and FourPhonon 1.3, with our own scripts for the force constants", "known_error": "In our test of r²SCAN near 300 K on 44 crystals that are bonded in three dimensions, it lay typically 13% above single crystals' measured values and 50% above polycrystals', and one in ten was off by a factor of 2."}, "notes": ["The crystal is taken as perfectly ordered, and any mixing of its elements on one kind of site, as in a solid solution, would usually lower the conductivity, and greatly if their masses differ widely.", "The conductivity is a mean over directions, for the perfect lattice as it is at 0 K, whether or not that survives to this temperature.", "The force constants were fitted to the forces in 150 randomly displaced supercells, with Born charges found by perturbation theory with r²SCAN.", "The strongest bonds set the cubic forces' share, which says little of a loosely held atom.", "The carriers' medians are weighted by the heat that each mode carries, and that of the free path needn't be the product of the other two. These medians follow whichever modes still carry the heat, so more scattering can raise them.", "Branches are counted from the lowest at each wavevector.", "The phonons' mesh has 3,249 wavevectors, and a listed mode's share of the heat is that of all its equivalent wavevectors together. The modes nearest Γ also stand for the longer waves that the mesh misses, so their shares, and those of the lowest frequencies, depend on the mesh.", "Tunnelling between branches is in the conductivity, and is left out of the shares of the heat and of the medians.", "The grains' walls are taken to scatter every phonon. The values by axis within one grain have the bulk crystal's tunnelling.", "Wavevectors q are in the reciprocal axes of the conventional cell.", "The remaining notes are on the crystal's structure and ground state.", "The gap in r²SCAN is typically 20 to 30% too narrow, by our tests."], "structure": {"cell": {"a": 3.922, "c": 19.163}, "sites": [["Zn", "3a", 0, 0, 0], ["Ga", "3a", 0, 0, 0.4974], ["As", "3a", 0, 0, 0.8732], ["S", "3a", 0, 0, 0.3748]], "relaxed_in": "r²SCAN", "starting_structure": "a calculated one, made by putting other elements into a structure from the Materials Project or the Crystallography Open Database and relaxing it with the learned potential PET-OMat"}, "values": {"conductivity_W_per_m_K": 20, "conductivity_by_axis_W_per_m_K": {"a": 20, "b": 20, "c": 20}, "isotopically_pure_conductivity_W_per_m_K": 21, "conductivity_in_100_nm_grains_W_per_m_K": 8.1, "conductivity_by_axis_within_one_100_nm_grain_W_per_m_K": {"a": 8.4, "b": 8.4, "c": 7.6}, "frequency_below_which_heat_is_carried_in_100_nm_grains_cm-1": {"50%": 72, "90%": 125}, "percent_of_heat_by_the_lowest_three_branches_in_100_nm_grains": 66, "lattice_thermal_diffusivity_mm2_per_s": 11, "isochoric_heat_capacity_MJ_per_m3_K": 1.79, "heat_carriers": {"median_free_path_nm": 200, "median_speed_km_per_s": 2.8, "median_lifetime_ps": 69, "percent_of_heat_capacity_that_carries_half_the_heat": 0.98}, "frequency_below_which_heat_is_carried_cm-1": {"50%": 51, "90%": 104}, "percent_of_heat_by_frequency_cm-1": {"0 to 20": 13, "20 to 40": 24, "40 to 60": 26, "60 to 80": 18, "80 to 100": 8, "100 to 120": 6, "120 to 140": 3, "over 140": 3}, "percent_of_heat_by_branch": {"1": 36, "2": 25, "3": 20, "4": 6, "5": 10, "6": 1, "7 to 12": 1}, "modes_that_carry_the_most_heat": [{"branch": 1, "at": "q = (1/19, 0, 0)", "equivalent_wavevectors": 6, "frequency_cm-1": 14, "speed_km_per_s": 2.8, "lifetime_ps": 710, "percent_of_heat": 4.2}, {"branch": 2, "at": "q = (1/19, 0, 0)", "equivalent_wavevectors": 6, "frequency_cm-1": 16, "speed_km_per_s": 3.1, "lifetime_ps": 510, "percent_of_heat": 3.6}, {"branch": 3, "at": "q = (1/19, 0, 0)", "equivalent_wavevectors": 6, "frequency_cm-1": 28, "speed_km_per_s": 5.5, "lifetime_ps": 150, "percent_of_heat": 3.3}, {"branch": 3, "at": "q = (1/19, 0, 1/3)", "equivalent_wavevectors": 6, "frequency_cm-1": 38, "speed_km_per_s": 4.9, "lifetime_ps": 150, "percent_of_heat": 2.7}, {"branch": 1, "at": "q = (0, 1/19, 1/3)", "equivalent_wavevectors": 6, "frequency_cm-1": 19, "speed_km_per_s": 2.3, "lifetime_ps": 570, "percent_of_heat": 2.3}, {"branch": 3, "at": "q = (0, 1/19, 1/3)", "equivalent_wavevectors": 6, "frequency_cm-1": 41, "speed_km_per_s": 5.1, "lifetime_ps": 120, "percent_of_heat": 2.2}, {"branch": 1, "at": "q = (1/19, 0, 1/3)", "equivalent_wavevectors": 6, "frequency_cm-1": 24, "speed_km_per_s": 3.1, "lifetime_ps": 290, "percent_of_heat": 2.1}, {"branch": 3, "at": "q = (1/19, 1/19, 1/3)", "equivalent_wavevectors": 12, "frequency_cm-1": 55, "speed_km_per_s": 5.0, "lifetime_ps": 69, "percent_of_heat": 2.0}], "heat_capacity_weighted_anharmonic_linewidth_percent_of_frequency": 1.4, "cubic_forces_at_classical_thermal_displacements_percent_of_harmonic": 17, "four_phonon_percent_of_heat_carrying_phonons_scattering": 10, "tunnelling_percent_of_conductivity": 1}, "ground_state": {"method": "r²SCAN", "program": "dft", "energy_above_hull_meV_per_atom": 40, "magnetic_order": "none"}, "notes_on_the_results": {"notes": ["The conductivity would be 12% higher without four-phonon scattering, and 2% lower in the relaxation-time approximation.", "Our own correction for the longest sound waves, which phono3py's mesh samples poorly, gives 11% of the conductivity.", "By the fitted force constants, the lowest optical mode at Γ is 68 cm⁻¹, moving the atoms mostly perpendicular to c, with 47% of its kinetic energy on Zn, 20% on Ga, 20% on As and 13% on S; and the lowest mode of the waves that double the cell, at q = (0, 0, 3/2), is 50 cm⁻¹, moving the atoms mostly perpendicular to c, with 49% of its kinetic energy on Ga and 48% on As.", "A separate calculation of its harmonic spectrum, by frozen waves, found no imaginary mode at its own wavevectors."]}, "run_times": {"this_property": ["Drawing of randomly displaced supercells: 1 s on 4 vCPUs (AMD EPYC).", "r²SCAN single point, 18 runs: from 11 s (32 atoms, 18 k-points) to 18 s (32 atoms, 24 k-points) on 16 vCPUs (AMD EPYC), summing to 4.4 min.", "r²SCAN single point, 136 runs: from 10 s (16 atoms, 20 k-points) to 38 s (28 atoms, 15 k-points) on 4 vCPUs (AMD EPYC), summing to 50 min.", "r²SCAN DFPT permittivity and Born charges with their ground state (4 atoms, 256 k-points, 864-point k-mesh for the density and further k-points of its own for the field's response): 74 s on 4 vCPUs (Intel Xeon 6975P-C).", "phono3py and FourPhonon, phonon Boltzmann transport with three-phonon scattering and randomly sampled four-phonon processes, after a fit of force constants to given forces (4 atoms, 3,249 three-phonon q-points): 2.9 min on 16 vCPUs (Intel Xeon).", "Together these used 5.4 vCPU-hours."]}}